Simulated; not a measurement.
{"material": "amorphous Nd₀.₇Al₀.₃O₁.₀₉N₀.₂₇ on InGaSb₂", "family": "amorphous insulators on silicon, germanium and other cubic channels", "design": {"channel": "InGaSb2", "host": "Nd", "guest": "Al", "share": 0.3, "nitrogen": 0.2}, "what": "one cell of amorphous Nd₀.₇Al₀.₃O₁.₀₉N₀.₂₇", "formula": "Al13Nd31N12O48", "method": "Quenched from the melt with the learned potential PET-MAD, which also gave the vibrations, and relaxed with its cell in r²SCAN (our DFT code). The gap with vibrations is from one snapshot, so its difference from the gap at rest is noisy. A gap is at Γ. It passes over one filled level for every 20 anions, and up to as many empty ones that are spread over fewer than ten atoms. The optical permittivity is from r²SCAN in VASP.", "check_against_measurements": {"summary": "This method failed its check, against internal photoemission from one group on 12 channels and photoemission from seven groups on silicon. Between channels, a change in the insulator's conduction edge over the channel's valence edge was 0.68 eV off (root mean square), where 0.5 was allowed and predicting no change gives 0.70. A change of insulator was 0.69 eV off for electrons, against 0.64, and 0.87 for holes, against 0.92. Without silica, both were about twice as far off as predicting no change. Against internal photoemission, the conduction edges of insulators other than silica lay 0.5 eV too low on silicon, on average, and 0.5 eV too high on germanium. Barriers for holes were 0.7 eV too high on average, and Al₂O₃'s and HfO₂'s on silicon 0.9 to 2.3 eV too high. Nine of the alloy channels weren't compared, SiGe among them. The channel's gap, which the barrier for electrons subtracts, is unchecked, as are the density, the permittivity and the bonds.", "properties": {}}, "known_limit": "Where our DFT code holds a lanthanide's 4f shell in the core, it uses pslibrary's PAW files with an added f projector. That projector was set by agreement with VASP, so a repeat in VASP isn't wholly independent.", "caveats": ["The learned potential treated Nd as La. DFT has Nd with its 4f shell in the core, so the edges leave out any 4f levels.", "By our own rule, a cell is partly crystallised if its cations' strongest Bragg peak is over half a perfect crystal's. Glassy ones have 0.15 to 0.4 of it, and some lie between.", "The hybrid's gaps of these glasses can miss those of real films by about 2 eV either way. Silica's is 9.9 eV against a measured 8.9 (Afanas'ev and Stesmans, 2000)."], "quench_ps": 13.8, "partly_crystallised": false, "density_g_cm3": 5.752, "optical_permittivity_zz": 4.202, "gap_ev": {"r2scan": 2.506, "hse06": 3.27, "dielectric_dependent_pbe0": 3.903, "dielectric_dependent_pbe0_with_vibrations": 3.783}, "cations": {"Al": {"anions_around": 4.154, "median_bond_angstrom": 1.798}, "Nd": {"anions_around": 6.258, "median_bond_angstrom": 2.457}}, "largest_force_left_ev_angstrom": 0.026, "structure_from_learned_potential": {"lattice_angstrom": [[12.039, 0.0, 0.0], [0.0, 12.039, 0.0], [0.0, 0.0, 12.039]], "sites_fractional": [["Al", 0.4275, 0.5027, 0.8962], ["O", 0.7803, 0.8149, 0.688], ["O", 0.9995, 0.6255, 0.2109], ["Al", 0.5889, 0.1229, 0.7574], ["Nd", 0.6753, 0.0752, 0.5301], ["N", 0.2533, 0.7657, 0.217], ["O", 0.8902, 0.9239, 0.878], ["Nd", 0.665, 0.2789, 0.9914], ["O", 0.7578, 0.6874, 0.4882], ["O", 0.991, 0.4019, 0.6167], ["O", 0.667, 0.0587, 0.3112], ["Nd", 0.5844, 0.4153, 0.6463], ["O", 0.6277, 0.2579, 0.1985], ["N", 0.4091, 0.811, 0.722], ["Nd", 0.3876, 0.918, 0.558], ["Al", 0.0725, 0.5079, 0.1511], ["Nd", 0.1983, 0.9484, 0.1386], ["O", 0.7554, 0.4216, 0.5596], ["Al", 0.4399, 0.1802, 0.558], ["Nd", 0.3755, 0.3857, 0.4352], ["O", 0.2665, 0.1356, 0.2326], ["Al", 0.7175, 0.1413, 0.2011], ["Nd", 0.8652, 0.2788, 0.6974], ["O", 0.0571, 0.0778, 0.068], ["N", 0.5403, 0.4767, 0.3874], ["O", 0.5887, 0.8627, 0.1266], ["O", 0.8498, 0.4029, 0.2932], ["Nd", 0.1651, 0.6367, 0.36], ["O", 0.4496, 0.8742, 0.2978], ["O", 0.8522, 0.8233, 0.2042], ["O", 0.3966, 0.331, 0.2518], ["O", 0.3795, 0.4702, 0.0297], ["Nd", 0.0694, 0.1817, 0.9049], ["Al", 0.9508, 0.739, 0.1268], ["O", 0.9875, 0.3455, 0.8556], ["Nd", 0.5165, 0.4853, 0.1779], ["N", 0.5499, 0.2184, 0.4594], ["O", 0.2102, 0.5253, 0.2011], ["Nd", 0.2373, 0.32, 0.138], ["Al", 0.7671, 0.9007, 0.8072], ["O", 0.6726, 0.8249, 0.8965], ["Al", 0.442, 0.8206, 0.1534], ["Nd", 0.1553, 0.1106, 0.6247], ["Nd", 0.3602, 0.2634, 0.8267], ["Nd", 0.8802, 0.4734, 0.9649], ["O", 0.9963, 0.1411, 0.7255], ["Nd", 0.869, 0.5656, 0.6246], ["N", 0.669, 0.4904, 0.0285], ["O", 0.2191, 0.9504, 0.354], ["Nd", 0.4629, 0.1437, 0.2934], ["Nd", 0.1254, 0.4767, 0.8281], ["Al", 0.9065, 0.3086, 0.1889], ["Nd", 0.6669, 0.691, 0.0503], ["O", 0.7066, 0.0784, 0.0694], ["O", 0.6785, 0.0121, 0.7785], ["O", 0.4906, 0.5925, 0.6122], ["O", 0.4012, 0.3011, 0.6331], ["N", 0.0471, 0.3632, 0.1851], ["N", 0.0916, 0.162, 0.4301], ["O", 0.9796, 0.5745, 0.4469], ["O", 0.0843, 0.5425, 0.0081], ["O", 0.8141, 0.9283, 0.4691], ["N", 0.3361, 0.1214, 0.4678], ["O", 0.8586, 0.1709, 0.2358], ["N", 0.3738, 0.8976, 0.0331], ["O", 0.8665, 0.6721, 0.0236], ["O", 0.8424, 0.3028, 0.0578], ["Nd", 0.8345, 0.5984, 0.3238], ["O", 0.3232, 0.4872, 0.7951], ["Nd", 0.9321, 0.0699, 0.3881], ["Nd", 0.5286, 0.6637, 0.4338], ["Nd", 0.2678, 0.6587, 0.0601], ["O", 0.9572, 0.5805, 0.7973], ["Nd", 0.5582, 0.9699, 0.9721], ["Nd", 0.3047, 0.6554, 0.6678], ["O", 0.5268, 0.3987, 0.8497], ["O", 0.6058, 0.8561, 0.522], ["O", 0.4906, 0.0799, 0.6553], ["O", 0.7496, 0.3795, 0.8456], ["O", 0.2059, 0.469, 0.4505], ["O", 0.2358, 0.1209, 0.8076], ["O", 0.69, 0.5602, 0.7486], ["Al", 0.2194, 0.0994, 0.3712], ["Nd", 0.6941, 0.3359, 0.3924], ["O", 0.8258, 0.186, 0.4913], ["N", 0.1956, 0.7141, 0.8306], ["Nd", 0.5839, 0.7265, 0.7374], ["N", 0.3242, 0.7386, 0.4628], ["Nd", 0.6792, 0.8643, 0.2975], ["O", 0.6659, 0.2209, 0.6857], ["Nd", 0.0371, 0.3747, 0.4356], ["Al", 0.75, 0.8213, 0.5451], ["Nd", 0.006, 0.7523, 0.8776], ["Al", 0.6433, 0.4948, 0.875], ["N", 0.0453, 0.8333, 0.0575], ["O", 0.2228, 0.9414, 0.648], ["O", 0.5268, 0.6109, 0.8897], ["O", 0.2118, 0.3111, 0.9397], ["Al", 0.3104, 0.8322, 0.3394], ["O", 0.4598, 0.6733, 0.1339], ["O", 0.6613, 0.6693, 0.2593], ["Nd", 0.9017, 0.9795, 0.0602], ["Nd", 0.2784, 0.8935, 0.8347], ["O", 0.5245, 0.1534, 0.8849]]}, "structure_after_r2scan": {"lattice_angstrom": [[11.767, 0.16, -0.021], [0.16, 11.861, -0.015], [-0.021, -0.015, 11.912]], "sites_fractional": [["Al", 0.424, 0.5024, 0.8907], ["O", 0.7825, 0.798, 0.6897], ["O", 0.9969, 0.6313, 0.2255], ["Al", 0.5917, 0.1209, 0.7573], ["Nd", 0.6752, 0.0763, 0.5324], ["N", 0.2726, 0.7715, 0.2101], ["O", 0.8938, 0.9142, 0.8782], ["Nd", 0.6638, 0.2758, 0.9898], ["O", 0.7503, 0.6815, 0.4907], ["O", 0.0058, 0.4083, 0.6335], ["O", 0.663, 0.0647, 0.3121], ["Nd", 0.5885, 0.4156, 0.642], ["O", 0.6281, 0.2628, 0.1967], ["N", 0.4118, 0.8158, 0.7258], ["Nd", 0.3895, 0.9187, 0.5594], ["Al", 0.0714, 0.5186, 0.148], ["Nd", 0.1987, 0.9528, 0.137], ["O", 0.7665, 0.4193, 0.5565], ["Al", 0.4348, 0.1828, 0.5566], ["Nd", 0.3852, 0.3918, 0.4324], ["O", 0.2657, 0.1395, 0.228], ["Al", 0.718, 0.14, 0.1978], ["Nd", 0.867, 0.2843, 0.7028], ["O", 0.062, 0.0816, 0.0565], ["N", 0.5523, 0.4799, 0.3826], ["O", 0.5817, 0.8649, 0.13], ["O", 0.8651, 0.3901, 0.3057], ["Nd", 0.1628, 0.6335, 0.363], ["O", 0.4526, 0.8745, 0.3103], ["O", 0.8553, 0.8545, 0.2109], ["O", 0.3978, 0.332, 0.2507], ["O", 0.3767, 0.4698, 0.0261], ["Nd", 0.0801, 0.181, 0.8975], ["Al", 0.9452, 0.7491, 0.1424], ["O", 0.9851, 0.3424, 0.8602], ["Nd", 0.5179, 0.4805, 0.1739], ["N", 0.5456, 0.2261, 0.46], ["O", 0.2117, 0.5306, 0.1975], ["Nd", 0.2387, 0.3262, 0.1319], ["Al", 0.7691, 0.8916, 0.8068], ["O", 0.6694, 0.8217, 0.8962], ["Al", 0.4323, 0.8175, 0.1586], ["Nd", 0.149, 0.1023, 0.6196], ["Nd", 0.3638, 0.2663, 0.8164], ["Nd", 0.8798, 0.4664, 0.9757], ["O", 0.9932, 0.1379, 0.7258], ["Nd", 0.8673, 0.5701, 0.6314], ["N", 0.6674, 0.4877, 0.0298], ["O", 0.2069, 0.9521, 0.3472], ["Nd", 0.4637, 0.1473, 0.2946], ["Nd", 0.1177, 0.4743, 0.8224], ["Al", 0.9139, 0.2998, 0.1888], ["Nd", 0.6608, 0.691, 0.0534], ["O", 0.7025, 0.0765, 0.0655], ["O", 0.6827, 0.0051, 0.7651], ["O", 0.4909, 0.5925, 0.6098], ["O", 0.3973, 0.3096, 0.627], ["N", 0.0447, 0.371, 0.1623], ["N", 0.0863, 0.1686, 0.4293], ["O", 0.9829, 0.5821, 0.4581], ["O", 0.0814, 0.557, 0.0045], ["O", 0.8121, 0.9266, 0.4728], ["N", 0.3344, 0.1153, 0.4669], ["O", 0.865, 0.1589, 0.2323], ["N", 0.3684, 0.9019, 0.0281], ["O", 0.8604, 0.6718, 0.0453], ["O", 0.8398, 0.2927, 0.0614], ["Nd", 0.833, 0.5858, 0.3341], ["O", 0.3172, 0.487, 0.7888], ["Nd", 0.9309, 0.0632, 0.3881], ["Nd", 0.5285, 0.6672, 0.4334], ["Nd", 0.2686, 0.6594, 0.053], ["O", 0.9456, 0.5792, 0.8079], ["Nd", 0.552, 0.9662, 0.9718], ["Nd", 0.3056, 0.6622, 0.6686], ["O", 0.5267, 0.396, 0.8436], ["O", 0.6018, 0.8577, 0.5247], ["O", 0.4896, 0.0827, 0.6544], ["O", 0.7529, 0.3749, 0.8492], ["O", 0.2041, 0.4634, 0.4389], ["O", 0.2414, 0.1222, 0.792], ["O", 0.6908, 0.5537, 0.7446], ["Al", 0.2159, 0.1028, 0.3664], ["Nd", 0.6977, 0.3296, 0.3912], ["O", 0.8233, 0.1835, 0.4903], ["N", 0.1956, 0.7165, 0.8352], ["Nd", 0.5859, 0.7241, 0.7366], ["N", 0.3197, 0.7367, 0.4652], ["Nd", 0.6772, 0.8681, 0.2983], ["O", 0.6683, 0.2215, 0.687], ["Nd", 0.0348, 0.3734, 0.4479], ["Al", 0.7487, 0.8182, 0.547], ["Nd", 0.0063, 0.7423, 0.8949], ["Al", 0.6441, 0.492, 0.8734], ["N", 0.0474, 0.8328, 0.0686], ["O", 0.2134, 0.9303, 0.6407], ["O", 0.524, 0.6107, 0.8851], ["O", 0.2182, 0.3113, 0.9354], ["Al", 0.3073, 0.8338, 0.3419], ["O", 0.467, 0.6689, 0.1312], ["O", 0.6734, 0.6761, 0.2588], ["Nd", 0.9042, 0.9844, 0.0568], ["Nd", 0.2735, 0.8955, 0.8324], ["O", 0.5247, 0.153, 0.8854]]}, "run_times": ["r²SCAN and HSE06 on the channel's crystal in our DFT code (8 atoms): 296 s on 16 vCPUs (Intel Xeon).", "melt, quench and vibrations of the glass with PET-MAD, 6 runs (104 atoms): 889 to 1,628 s each on 4 vCPUs (Intel Xeon).", "r²SCAN relaxation of the glass in our DFT code, 6 runs (104 atoms): 188 to 490 s each on 16 vCPUs (AMD EPYC).", "levels of the glass in our DFT code, once with HSE06 and twice with dielectric-dependent PBE0, 6 runs (104 atoms): 251 to 477 s each on 16 vCPUs (AMD EPYC).", "melt and quench of the insulator on the channel with PET-MAD, 10 runs (264 atoms): 1,283 to 1,765 s each on 16 vCPUs (AMD EPYC).", "r²SCAN relaxation of the stack in our DFT code, 10 runs (264 atoms): 580 to 1,126 s each on 16 vCPUs (AMD EPYC, Intel Xeon)."]}